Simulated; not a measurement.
{"series": "The ions of NiH₂₋ₙ(dmamp)ₙ, in the gas", "what_changes": "the number of H ligands that dmamp replaces, n", "about": "These values are gathered from the members' own records, and the series may have further members that aren't given here. A pair of members is compared in the methods that have both. The methods disagree on it if two put it in opposite orders, each by more than any stated margin, and it's otherwise too close to tell if one is within that margin. Signs are counted likewise. A percentage is null where the mean size is within the margin. Agreement between methods doesn't show that they're right.", "quantities": [{"quantity": "the vertical ionisation energy, in eV", "methods_and_checks": ["Single points in PySCF, in a triple-zeta basis with diffuse functions (quadruple zeta for CCSD(T)), on ωB97X-D3(BJ) structures, with a shared spin–orbit shift and, unless the value is vertical, zero-point energy. A member may never have been made. The check that follows covers only the members that are marked as within it. On 24 measured vertical ionisation energies of transition metals' compounds (d⁰ and d¹⁰ halides and oxides, metallocenes and two carbonyls), ωB97M-V is off by a mean of 0.22 eV (2.3%), which passes the limit of 5% that was set beforehand, as do its trends."], "members": [{"member": "NiH2", "note": "The methods disagree on the spin of NiH2: the singlet is lower in B2GP-PLYP-D3(BJ), by up to 0.54 eV. The relaxed NiH2 is taken as the triplet in every method. In ωB97M-V, NiH2⁺ at the neutral's structure is a mixture of spins (⟨S²⟩ is 1.18, against 0.75 for a pure doublet), and no energy is corrected for that.", "ωB97M-V": 9.94, "PBE0-D3(BJ)": 9.8, "r²SCAN-D4": 9.8, "B2GP-PLYP-D3(BJ)": 9.84, "CCSD(T)": 9.74}, {"member": "NiH(dmamp)", "note": "In ωB97M-V, NiH(dmamp)⁺ at the neutral's structure is a mixture of spins (⟨S²⟩ is 1.03, against 0.75 for a pure doublet), and no energy is corrected for that.", "ωB97M-V": 8.47, "PBE0-D3(BJ)": 8.21, "r²SCAN-D4": 7.76, "B2GP-PLYP-D3(BJ)": 8.67}, {"member": "Ni(dmamp)2", "note": "In the reference determinant of B2GP-PLYP-D3(BJ), Ni(dmamp)2⁺ at the neutral's structure is a mixture of spins (⟨S²⟩ is 1.04, against 0.75 for a pure doublet), which makes B2GP-PLYP-D3(BJ) less sure.", "ωB97M-V": 6.7, "PBE0-D3(BJ)": 6.33, "r²SCAN-D4": 5.91, "B2GP-PLYP-D3(BJ)": 6.65}], "agreement": {"margin": 0.05, "all methods": {"on_each_member's_sign": {"agree": 3, "disagree": 0}, "on_each_pair's_order": {"agree": 3, "disagree": 0}}, "PBE0-D3(BJ) against ωB97M-V": {"on_each_member's_sign": {"agree": 3, "disagree": 0}, "on_each_pair's_order": {"agree": 3, "disagree": 0}, "mean_difference": -0.257, "mean_absolute_difference_as_percent_of_the_mean_size": 3.1, "mean_absolute_difference_in_changes_between_members_as_percent_of_their_mean_size": 7.1}, "r²SCAN-D4 against ωB97M-V": {"on_each_member's_sign": {"agree": 3, "disagree": 0}, "on_each_pair's_order": {"agree": 3, "disagree": 0}, "mean_difference": -0.547, "mean_absolute_difference_as_percent_of_the_mean_size": 6.5, "mean_absolute_difference_in_changes_between_members_as_percent_of_their_mean_size": 20.1}, "B2GP-PLYP-D3(BJ) against ωB97M-V": {"on_each_member's_sign": {"agree": 3, "disagree": 0}, "on_each_pair's_order": {"agree": 3, "disagree": 0}, "mean_difference": 0.0167, "mean_absolute_difference_as_percent_of_the_mean_size": 1.4, "mean_absolute_difference_in_changes_between_members_as_percent_of_their_mean_size": 9.3}}}, {"quantity": "the adiabatic ionisation energy, in eV", "methods_and_checks": ["Single points in PySCF, in a triple-zeta basis with diffuse functions (quadruple zeta for CCSD(T)), on ωB97X-D3(BJ) structures, with a shared spin–orbit shift and, unless the value is vertical, zero-point energy. A member may never have been made. Each ion has the lowest form that any start reached. Other isomers weren't searched for, and may lie lower. The check that follows covers only the members that are marked as within it. On 23 measured adiabatic ionisation energies of transition metals' compounds (small oxides, carbonyls, Cp compounds and three monofluorides), ωB97M-V is off by a mean of 0.22 eV (2.9%), which passes the limit of 5% that was set beforehand, as do its trends."], "members": [{"member": "NiH2", "note": "NiH2⁺ has 1 new H–H contact at a bonding distance (0.78 Å). So this value isn't comparable with an intact ion's. The methods disagree on the spin of NiH2: the singlet is lower in B2GP-PLYP-D3(BJ), by up to 0.54 eV. The relaxed NiH2 is taken as the triplet in every method.", "ωB97M-V": 7.26, "PBE0-D3(BJ)": 7.37, "r²SCAN-D4": 7.93, "B2GP-PLYP-D3(BJ)": 6.69, "CCSD(T)": 7.19}, {"member": "NiH(dmamp)", "note": "In the reference determinant of B2GP-PLYP-D3(BJ), NiH(dmamp)⁺ is a mixture of spins (⟨S²⟩ is 1.48, against 0.75 for a pure doublet), which makes B2GP-PLYP-D3(BJ) less sure.", "ωB97M-V": 7.93, "PBE0-D3(BJ)": 7.77, "r²SCAN-D4": 7.49, "B2GP-PLYP-D3(BJ)": 8.19}, {"member": "Ni(dmamp)2", "ωB97M-V": 6.38, "PBE0-D3(BJ)": 6.03, "r²SCAN-D4": 5.64, "B2GP-PLYP-D3(BJ)": 6.2}], "agreement": {"margin": 0.05, "all methods": {"on_each_member's_sign": {"agree": 3, "disagree": 0}, "on_each_pair's_order": {"agree": 2, "disagree": 1}}, "PBE0-D3(BJ) against ωB97M-V": {"on_each_member's_sign": {"agree": 3, "disagree": 0}, "on_each_pair's_order": {"agree": 3, "disagree": 0}, "mean_difference": -0.133, "mean_absolute_difference_as_percent_of_the_mean_size": 2.9, "mean_absolute_difference_in_changes_between_members_as_percent_of_their_mean_size": 29.7}, "r²SCAN-D4 against ωB97M-V": {"on_each_member's_sign": {"agree": 3, "disagree": 0}, "on_each_pair's_order": {"agree": 2, "disagree": 1}, "mean_difference": -0.17, "mean_absolute_difference_as_percent_of_the_mean_size": 8.6, "mean_absolute_difference_in_changes_between_members_as_percent_of_their_mean_size": 91.0}, "B2GP-PLYP-D3(BJ) against ωB97M-V": {"on_each_member's_sign": {"agree": 3, "disagree": 0}, "on_each_pair's_order": {"agree": 3, "disagree": 0}, "mean_difference": -0.163, "mean_absolute_difference_as_percent_of_the_mean_size": 4.7, "mean_absolute_difference_in_changes_between_members_as_percent_of_their_mean_size": 53.5}}}, {"quantity": "the adiabatic electron affinity, in eV", "methods_and_checks": ["Single points in PySCF, in a triple-zeta basis with diffuse functions (quadruple zeta for CCSD(T)), on ωB97X-D3(BJ) structures, with a shared spin–orbit shift and, unless the value is vertical, zero-point energy. A member may never have been made. Each ion has the lowest form that any start reached. Other isomers weren't searched for, and may lie lower. The check that follows covers only the members that are marked as within it. On 36 measured adiabatic electron affinities of transition metals' compounds (mostly oxides and carbonyls, with only two halides), ωB97M-V is off by a mean of 0.20 eV (9.8%), which passes the limit of 12% that was set beforehand, as do its trends."], "members": [{"member": "NiH2", "note": "The methods disagree on the spin of NiH2: the singlet is lower in B2GP-PLYP-D3(BJ), by up to 0.54 eV. The relaxed NiH2 is taken as the triplet in every method. In B2GP-PLYP-D3(BJ) the adiabatic affinity is above the vertical detachment energy, by up to 0.15 eV in electronic energy, which a method's own lowest structures and states couldn't give. These are single points on ωB97X-D3(BJ)'s, so at least one of the two values is poor there.", "ωB97M-V": 1.81, "PBE0-D3(BJ)": 1.7, "r²SCAN-D4": 1.66, "B2GP-PLYP-D3(BJ)": 2.33, "CCSD(T)": 1.87}, {"member": "NiH(dmamp)", "ωB97M-V": 0.88, "PBE0-D3(BJ)": 0.77, "r²SCAN-D4": 0.77, "B2GP-PLYP-D3(BJ)": 1.35}, {"member": "Ni(dmamp)2", "ωB97M-V": 0.19, "PBE0-D3(BJ)": 0.2, "r²SCAN-D4": 0.06, "B2GP-PLYP-D3(BJ)": 0.54}], "agreement": {"margin": 0.05, "all methods": {"on_each_member's_sign": {"agree": 3, "disagree": 0}, "on_each_pair's_order": {"agree": 3, "disagree": 0}}, "PBE0-D3(BJ) against ωB97M-V": {"on_each_member's_sign": {"agree": 3, "disagree": 0}, "on_each_pair's_order": {"agree": 3, "disagree": 0}, "mean_difference": -0.07, "mean_absolute_difference_as_percent_of_the_mean_size": 8.0, "mean_absolute_difference_in_changes_between_members_as_percent_of_their_mean_size": 7.4}, "r²SCAN-D4 against ωB97M-V": {"on_each_member's_sign": {"agree": 3, "disagree": 0}, "on_each_pair's_order": {"agree": 3, "disagree": 0}, "mean_difference": -0.13, "mean_absolute_difference_as_percent_of_the_mean_size": 13.5, "mean_absolute_difference_in_changes_between_members_as_percent_of_their_mean_size": 2.5}, "B2GP-PLYP-D3(BJ) against ωB97M-V": {"on_each_member's_sign": {"agree": 3, "disagree": 0}, "on_each_pair's_order": {"agree": 3, "disagree": 0}, "mean_difference": 0.447, "mean_absolute_difference_as_percent_of_the_mean_size": 46.5, "mean_absolute_difference_in_changes_between_members_as_percent_of_their_mean_size": 10.5}}}, {"quantity": "the peak of the total cross section for ionisation by electrons, in Å²", "methods_and_checks": ["The binary-encounter-Bethe (BEB) model, on PySCF's Hartree–Fock orbitals with its threshold moved to DFT's ionisation energy, or on G₀W₀'s levels from ωB97X-D3(BJ). Both have core potentials beyond Ne. On 1 measured peak cross section of a transition metal's compound, BEB on Hartree–Fock's levels is off by 0.30 Å² (2.0%), but that is too few to judge."], "members": [{"member": "NiH2", "note": "The methods disagree on the spin of NiH2: the singlet is lower in B2GP-PLYP-D3(BJ), by up to 0.54 eV. The relaxed NiH2 is taken as the triplet in every method.", "BEB on Hartree–Fock's levels": 4.13, "BEB on G₀W₀'s levels": 4.45}, {"member": "NiH(dmamp)", "BEB on Hartree–Fock's levels": 20.9, "BEB on G₀W₀'s levels": 24.2}, {"member": "Ni(dmamp)2", "BEB on Hartree–Fock's levels": 39.5, "BEB on G₀W₀'s levels": 48.5}], "agreement": {"BEB on G₀W₀'s levels against BEB on Hartree–Fock's levels": {"on_each_member's_sign": {"agree": 3, "disagree": 0}, "on_each_pair's_order": {"agree": 3, "disagree": 0}, "mean_difference": 4.21, "mean_absolute_difference_as_percent_of_the_mean_size": 19.6, "mean_absolute_difference_in_changes_between_members_as_percent_of_their_mean_size": 24.5}}}, {"quantity": "the mean static electronic polarisability, in Å³", "methods_and_checks": ["ωB97M-V without its VV10 term, in PySCF, with all electrons in x2c-TZVPPall and diffuse functions. The polarisability is the electronic part alone, from the dipole in small static fields. The check that follows covers only the members that are marked as within it. On 16 measured polarisabilities (of hydrides, halides, three metallocenes and OsO4), ωB97M-V is off by a mean of 0.31 Å³ (3.6%), which passes the limit of 6% that was set beforehand, as do its trends."], "members": [{"member": "NiH2", "note": "The methods disagree on the spin of NiH2: the singlet is lower in B2GP-PLYP-D3(BJ), by up to 0.54 eV. The relaxed NiH2 is taken as the triplet in every method.", "ωB97M-V": 4.92}, {"member": "NiH(dmamp)", "ωB97M-V": 17.1}, {"member": "Ni(dmamp)2", "ωB97M-V": 29.0}]}]}